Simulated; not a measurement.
{"formula": "Ge3Te2Se", "space_group": "P-3m1", "property": "refractive index and optical absorption", "method": {"name": "r²SCAN with spin–orbit coupling, by independent particles, with the shift that would give HSE06's gap without the coupling, and without excitons, local fields or phonons", "program": "dft"}, "notes": ["Optical spectrum by independent particles, in the DFT code with r²SCAN and spin–orbit coupling, on the structure that r²SCAN+rVV10 relaxed, without excitons, local fields or phonons. Each transition is smeared by 0.1 eV, which limits how well an onset is placed.", "The remaining notes are on the crystal's structure and ground state.", "With spin–orbit coupling a gap in r²SCAN+rVV10 is usually too narrow, so it needn't be nearer the real one than the gap without."], "caution": "Some of these results are doubtful; see the notes after them.", "structure": {"cell": {"a": 4.118, "c": 10.044}, "sites": [["Ge", "1a", 0, 0, 0], ["Ge", "2d", "1/3", "2/3", 0.3473], ["Te", "2d", "1/3", "2/3", 0.8261], ["Se", "1b", 0, 0, 0.5]], "relaxed_in": "r²SCAN+rVV10", "starting_structure": "a calculated one from the Materials Project"}, "values": {"refractive_index_at_589_nm": null, "onset_of_direct_absorption_at_1_per_μm_eV": null}, "ground_state": {"method": "r²SCAN+rVV10", "program": "dft", "energy_above_hull_meV_per_atom": 64, "magnetic_order": "none"}, "notes_on_the_results": {"notes": ["Since the unshifted direct gap with the coupling is so narrow, none of the figures in these notes is given as a value.", "Every transition is moved up by 0.27 eV, which without the coupling would make the least direct gap 0.42 eV, as in HSE06. The coupling narrows r²SCAN's least direct gap by 0.12 eV, to 0.03 eV, which the shift makes 0.30 eV. It narrows r²SCAN's band gap by 0.12 eV, and the same change turns the 0.42 eV in HSE06 into 0.30 eV.", "Averaged over polarisations, absorption reaches 1 per μm (10⁴ cm⁻¹) at 0.30 eV, which is at the band gap of 0.30 eV, and 10 per μm at 0.30 eV. At 589 nm (2.10 eV) it is 172 per μm.", "Up to 7 eV, the mean ε₂ has a peak of 111 at 1.8 eV.", "With the ions held, the mean permittivity is 110.40 in the static limit, for a long-wave index of 10.51 and a birefringence of 2.561. At 589 nm the mean refractive index is 4.12 (4.06 across c and 4.26 along c), with a birefringence of 0.203. That photon's energy lies above the direct gap, so the index there is the real part of a complex one, and can change fast with the wavelength. The mean index doesn't rise from 656 nm to 486, where it is 6.97 and 2.72, so it has no Abbe number.", "Sunlight (AM1.5G) offers 69.0 mA/cm² above the band gap of 0.30 eV, of which a film 500 nm thick on a mirror, with no reflection at its front, absorbs 68.9. With only the radiative loss of a perfect absorber with that gap, the film's efficiency would be 5.2%.", "Without the coupling, by the same functional and shift, absorption would reach 1 per μm at 0.42 eV, which is at its band gap of 0.42 eV; at 589 nm the absorption would be 167 per μm and the index 4.23; the film's efficiency would be 10.7%.", "The shift exceeds the unshifted direct gap with the coupling, so the strength of the absorption near the edge is uncertain. With the coupling the unshifted direct gap is under 0.15 eV. In this sum one k-point at so narrow a gap stands for its whole cell of the mesh, or is missed, so the absorption near the edge and the permittivity can be out several times over.", "The remaining notes are on the crystal's structure and ground state.", "Another structure of this formula, one from OQMD in space group P3m1, lies 19 meV per atom below the crystal.", "In r²SCAN+rVV10, a gap as narrow as this crystal's is often half the real one, or less."], "on_the_method": {"known_error": "Our tests don't cover a spectrum that fails its checks."}}, "run_times": {"this_property": ["r²SCAN single point, 2 runs (6 atoms): 5 s (72 k-points) and 6 s (243 k-points) on 4 vCPUs.", "r²SCAN single point with band energies, 3 runs (6 atoms, 144 k-points): from 6 s (bands at 27 k-points) to 11 s (bands at 112 k-points) on 4 vCPUs, summing to 25 s.", "HSE06 single point with band energies, 2 runs (6 atoms, 144 k-points): 22 s (bands at 9 k-points) and 22 s (bands at 3 k-points) on 16 vCPUs (AMD EPYC).", "r²SCAN+SOC single point with band energies (6 atoms, 144 k-points, with a search for the band edges over many further k-points): 15 s on 16 vCPUs (AMD EPYC).", "r²SCAN+SOC ground state and band symmetries (6 atoms, 144 k-points): 19 s on 16 vCPUs (AMD EPYC).", "r²SCAN+SOC single point with independent-particle optics (6 atoms, 243 k-points, 15,552-point k-mesh for the optics, 56 empty bands): 14 min on 32 vCPUs (AMD EPYC).", "r²SCAN single point with independent-particle optics (6 atoms, 243 k-points, 15,552-point k-mesh for the optics, 28 empty bands): 2.0 min on 16 vCPUs (AMD EPYC).", "r²SCAN single point with independent-particle optics (6 atoms, 243 k-points, 28 empty bands): 24 min on 4 vCPUs (Intel Xeon).", "Together these used 9.8 vCPU-hours."]}}